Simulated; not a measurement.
{"formula": "Sc8PtAg2", "space_group": "C2/m", "property": "Bader charges", "method": {"name": "r²SCAN, with Bader's analysis of the density", "program": "our DFT code", "known_error": "In our tests on over 100 crystals, our DFT code's and VASP's mean charges of an element differed by 0.01 e in the median, and by about 0.3 e at most, in perchlorates, where our DFT code's match a calculation with all the electrons."}, "notes": ["Sites are numbered by element in the order of the structure's list, and are given only where an element's atoms differ by 0.05 e or more.", "A Bader charge is not an oxidation state: in a salt it's usually smaller, and in an alloy it also counts how the atoms share the space.", "Our own script averages the atoms' charges, and gives any maximum of the density on a bond between two like atoms of a non-metal or metalloid to those atoms.", "Electrons between the atoms, as in an electride, count as an atom's unless the density has a maximum there.", "The values leave out spin–orbit coupling.", "The remaining notes are on the crystal's structure and ground state.", "r²SCAN can give a metal moments that are too large, or that the real one lacks, and can choose the wrong order."], "values": {"mean_charges_e": {"Sc": 1.23, "Pt": -3.71, "Ag": -3.07}, "charges_of_unlike_sites_e": {"Sc1": 1.05, "Sc2": 1.38, "Sc3": 1.23, "Sc4": 1.28}, "mean_basin_volumes_Å3": {"Sc": 14.8, "Pt": 42.9, "Ag": 39.0}}, "structure": {"cell": {"a": 16.157, "b": 4.86, "c": 6.433, "beta": 108.76}, "sites": [["Sc", "4i", 0.092, 0, 0.4409], ["Sc", "4i", 0.1633, 0, 0.9652], ["Sc", "4i", 0.3033, 0, 0.7004], ["Sc", "4i", 0.475, 0, 0.2192], ["Pt", "2a", 0, 0, 0], ["Ag", "4i", 0.3182, 0, 0.2941]], "relaxed_in": "r²SCAN", "starting_structure": "a calculated one from the Alexandria database"}, "ground_state": {"method": "r²SCAN", "program": "our DFT code", "energy_above_hull_meV_per_atom": 29, "magnetic_order": "antiferromagnetic"}, "run_times": {"this_property": ["Our DFT code, r²SCAN single point with Bader charges (22 atoms, 192 k-points, spin-polarised): 3.6 min on 16 vCPUs (AMD EPYC)."]}}